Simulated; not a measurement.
{"formula": "SrGa12O19", "space_group": "P6_3/mmc", "property": "vacancy", "of": {"defect": "O vacancy", "site": ["O", "6h", 0.8177, 0.6354, 0.25], "charge": 0}, "method": {"name": "r²SCAN supercell, relaxed in a fixed cell", "program": "dft", "known_error": "In 25 pure metals the vacancy's energy was 0.3 eV from the measured one on average and up to 1.1 eV off, and O's in twelve oxides 0.8 eV and up to 1.9; no alloy or metallic compound was checked, and of magnetic compounds only two oxides, whose O vacancies were 0.3 and 0.9 eV too high."}, "notes": ["It is in a supercell of 192 atoms that repeats every 10.0 Å.", "In the compound the chemical potential of O is at most its element's, and wherever it is lower, the vacancy costs less by as much.", "Only the neutral defect was calculated, though in a crystal with a gap a charged one may cost less.", "An element's sites are numbered in the order in which the structure lists them.", "The remaining notes are on the crystal's structure and ground state.", "The gap in r²SCAN is typically 20 to 30% too narrow, by our tests."], "values": {"formation_energy_with_its_atom_put_in_its_element_eV": 4.51, "the_same_with_no_atom_moved_eV": 5.13, "element_as": "O₂ molecules", "change_of_net_moment_muB": 0.0}, "structure": {"cell": {"a": 5.799, "c": 22.778}, "sites": [["Sr", "2c", "1/3", "2/3", 0.25], ["Ga", "2a", 0, 0, 0], ["Ga", "2b", 0, 0, 0.25], ["Ga", "4f", "1/3", "2/3", 0.5273], ["Ga", "4f", "1/3", "2/3", 0.69], ["Ga", "12k", 0.1681, 0.3362, 0.1095], ["O", "4e", 0, 0, 0.1501], ["O", "4f", "1/3", "2/3", 0.0553], ["O", "6h", 0.8177, 0.6354, 0.25], ["O", "12k", 0.1554, 0.3108, 0.5526], ["O", "12k", 0.4955, 0.991, 0.1502]], "relaxed_in": "r²SCAN", "starting_structure": "a calculated one from the Materials Cloud three-dimensional crystals database, as copied in the data set Massive Atomic Diversity"}, "ground_state": {"method": "r²SCAN", "program": "dft", "energy_above_hull_meV_per_atom": 0, "magnetic_order": "none"}, "notes_on_the_results": {"notes": ["Of the sites that DFT relaxed, the cheapest is O3.", "Relaxing moves the nearest atoms: 3 Ga by between 0.26 Å inwards and 0.11 Å outwards.", "The crystal's gap in r²SCAN is 2.90 eV, and the vacancy leaves 2.0 electrons in it, about 1.9 eV above the valence band.", "A learned potential (PET-OMat) gave DFT its first guesses. It also pushed the atoms around this vacancy to look for other minima, and the lowest that it reached in that way led DFT to the same energy as another starting structure. Also relaxed: O1, 0.20 eV higher (its largest move is Ga's 0.40 Å and its highest filled level lies about 0.9 eV above the valence band); O5, 0.41 eV higher (its largest move is Ga's 0.29 Å and its highest filled level lies about 1.0 eV above the valence band); O2, 0.52 eV higher (its largest move is Ga's 0.30 Å and its highest filled level lies about 1.0 eV above the valence band); O4, 0.53 eV higher."]}, "run_times": {"this_property": ["Choice of a supercell: 2 s on 16 vCPUs (AMD EPYC).", "The learned potential PET-OMat, relaxations of a supercell with a vacancy (191 atoms, 5 defect positions): 1.9 min on 16 vCPUs (Intel Xeon).", "r²SCAN relaxation in a fixed cell, 10 runs (4 k-points): from 61 s (191 atoms, 8 steps) to 3.0 min (191 atoms, 14 steps) on 16 vCPUs (AMD EPYC), summing to 19 min.", "r²SCAN single point, 25 runs: from 21 s (64 atoms, 54 k-points) to 4.9 min (191 atoms, 4 k-points, spin-polarised) on 16 vCPUs, summing to 37 min.", "r²SCAN single point (64 atoms, 12 k-points): 23 s on 4 vCPUs (AMD EPYC).", "Together these used 15 vCPU-hours.", "Its runs, timed or not, include those on the perfect crystal, but not any shared ones behind its element's energy."]}}